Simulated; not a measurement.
{"formula": "Ca2PtIn8", "space_group": "P4/mmm", "property": "electric field gradients and quadrupole couplings", "method": {"name": "r²SCAN", "program": "dft", "known_error": "In our tests on 74 crystals, 83 quadrupole couplings of various elements lay typically 10% from the measured ones, and within 25% four times in five, though small ones can be far off."}, "notes": ["Spin–orbit coupling is left out, which can move the gradients at and beside Pt and In. In our tests it moved some heavy elements' by next to nothing, and Bi's in Bi₂Se₃ by over half."], "caution": "Some of these results are doubtful; see the notes after them.", "values": {"sites": null}, "structure": {"cell": {"a": 4.71, "c": 12.095}, "sites": [["Ca", "2g", 0, 0, 0.3083], ["Pt", "1a", 0, 0, 0], ["In", "2e", 0, 0.5, 0.5], ["In", "2h", 0.5, 0.5, 0.3029], ["In", "4i", 0, 0.5, 0.1249]], "relaxed_in": "r²SCAN", "starting_structure": "a calculated one from the Alexandria database"}, "ground_state": {"method": "r²SCAN", "program": "dft", "energy_above_hull_meV_per_atom": 20, "magnetic_order": "none"}, "notes_on_the_results": {"notes": ["The gradients are for atoms at rest. Vzz is the tensor's principal value of largest size, in 10²¹ V/m², and η its asymmetry. A site's number counts its element's sites in the structure's order. None is given as a value, since a gradient at Pt didn't settle.", "The gradient at Pt didn't settle, since its Vzz of about +0.69 changes by 0.99 on a coarser mesh of k-points.", "Vzz at other sites: Ca +0.21, In1 +7.26, In2 +5.56, In3 +16.8.", "At another element's site that isn't called unsure, a coarser mesh of k-points may change the gradient by up to a quarter, or by 0.04 × 10²¹ V/m² where it is small."]}, "run_times": {"this_property": ["r²SCAN single point with electric field gradients (11 atoms, 726 k-points, 800 eV cutoff): 35 s on 16 vCPUs (AMD EPYC).", "r²SCAN single point with electric field gradients (11 atoms, 324 k-points, 800 eV cutoff): 47 s on 4 vCPUs (AMD EPYC).", "Together these used 12 vCPU-minutes."]}}